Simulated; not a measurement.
{"material": "CuZn(110) on ZrSiO₄(100) (zircon structure)", "family": "metal films on oxides and halides", "design": {"metal": "CuZn(110)", "substrate": "ZrSiO4(100)"}, "interface": "CuZn(110) on ZrSiO₄(100) (zircon structure)", "metal_structure": "caesium chloride", "model": "A clean film on a clean face, at 0 K. It is strained to a common cell with at least six of its atoms to a layer, and never to a smaller one or a multiple of that, even where the two lattices match, so it usually meets the face at many different sites. The work of adhesion is the work to part them, or twice the metal's surface energy if that is less. The contact angle follows from it by the Young–Dupré equation.", "method": "r²SCAN+rVV10 with PAW at 450 eV, in the DFT code. The learned potential PET-MAD searched for the face's reconstruction and the film's placing, and DFT relaxed the lowest that it found, with the ceramic's lower half held and the film's outer layers rigid. There is no dipole correction. Each material's crystal and surface energy, and an insulator's band edges, were calculated once beforehand, and aren't among this design's timed runs.", "check_against_measurements": {"summary": "The work of adhesion was compared with published wetting, mostly read at second hand (Harding 1970, Ogino 1973, Li 1992, Gladkikh 2015, and others). Nearly all is of liquid drops, whose works were divided by 0.78, the median ratio of the liquids' measured tensions to the calculated surface energies. On 46 pairs, changes were 0.73 J/m² off, against 0.84 for predicting none, but changes of substrate alone were no better than predicting none, and Fe, Co and Ni on silica came out about 1 J/m² too low. So the least change is supported only for a change of metal. A single contact angle, fitted to all pairs, does better, at 0.60. Pairs that reacted in the laboratory were left out, though some are allowed here, such as Ti on MgO. The angle was not scored, and the height and the barrier are unchecked. Three pairs that were found later, on Y₂O₃ and BaTiO₃, were missed by 0.4 to 0.6 J/m², and leave those figures nearly as they are. Only 16 of the listed crystals were compared, so the rest are unchecked, as are films of Sb, Bi and compounds.", "properties": {"work of adhesion": {"bar": "missed, with an error in a change of 0.73 J/m² where at most 0.45 was allowed, and 73% of signs right where 80% were needed", "least_change_taken_as_resolved": "0.8 J/m²"}}, "failed": {"a work of adhesion's change between two substrates": "an error in a change of 0.68 J/m², against a bar of 0.45 and 0.60 for predicting no change"}}, "warnings": ["The film is perfectly ordered, and none of its elements is let gather at a face. Its contact angle is only formal."], "work_of_adhesion_J_per_m2": 0.74, "work_to_part_J_per_m2": 0.74, "work_to_part_before_sides_relax_J_per_m2": 1.04, "work_to_part_by_PET_MAD_J_per_m2": 0.5, "given_back_as_sides_relax_J_per_m2": {"film": 0.06, "ceramic": 0.25}, "contact_angle_degrees": 123, "metal_surface_energy_J_per_m2": 1.61, "ceramic_surface_energy_mean_of_both_faces_J_per_m2": 1.28, "first_layer_above_highest_ceramic_atom_angstrom": 1.97, "first_layer_to_nearest_ceramic_atom": {"Cu–O": {"least_angstrom": 2.17, "mean_angstrom": 2.84, "film_atoms": 10, "film_atoms_near_the_least": 1, "near_means_within_angstrom": 0.35}, "Cu–Zr": {"least_angstrom": 3.27, "mean_angstrom": 3.71, "film_atoms": 10, "film_atoms_near_the_least": 3, "near_means_within_angstrom": 0.35}, "Cu–Si": {"least_angstrom": 3.42, "mean_angstrom": 3.78, "film_atoms": 10, "film_atoms_near_the_least": 6, "near_means_within_angstrom": 0.35}, "Zn–O": {"least_angstrom": 2.0, "mean_angstrom": 2.66, "film_atoms": 10, "film_atoms_near_the_least": 5, "near_means_within_angstrom": 0.35}, "Zn–Zr": {"least_angstrom": 3.18, "mean_angstrom": 3.59, "film_atoms": 10, "film_atoms_near_the_least": 5, "near_means_within_angstrom": 0.35}, "Zn–Si": {"least_angstrom": 3.24, "mean_angstrom": 3.58, "film_atoms": 10, "film_atoms_near_the_least": 5, "near_means_within_angstrom": 0.35}}, "in_the_top_angstrom_of_a_cell_of_the_bare_face": "2 O", "area_angstrom2": 118.6, "film_principal_strains": [0.0292, -0.0354], "angle_as_laid_between_film_shortest_in_plane_bond_and_face_shortest_repeat_degrees": 53.0, "k_mesh": [4, 2, 1], "electron_barrier_with_HSE06_edges_eV": 1.91, "ceramic_HSE06_gap_on_its_mesh_eV": 6.51, "barrier_range_over_the_middle_atoms_eV": 0.28, "barrier_definition": "The bulk's HSE06 conduction edge, lined up on the electrostatic potential at the slab's middle atoms, less the slab's r²SCAN+rVV10 Fermi level. The range is the span of those atoms' line-ups. That span is between single sites of a thin, relaxed slab, and isn't the mean's error. In 173 test designs the innermost atoms alone moved the mean by at most about 0.25 eV.", "bulk_HSE06_and_r2SCAN_edges_seconds_on_16_CPUs": 24, "crystals": ["CuZn is indexed in Pm-3m, with a = 2.906 Å, as DFT relaxed it. It started from the Crystallography Open Database's entry 9008814, which PET-MAD relaxed first."], "structure_relaxed_by_PET_MAD": {"cell_angstrom": [[5.982, 0.0, 0.0], [0.0, 19.822, 0.0], [0.0, 0.0, 28.155]], "elements": ["O", "O", "O", "O", "O", "O", "Zr", "Zr", "Zr", "Si", "Si", "Si", "O", "O", "O", "O", "O", "O", "Zr", "Zr", "Zr", "Si", "Si", "Si", "O", "O", "O", "O", "O", "O", "O", "O", "O", "O", "O", "O", "O", "O", "O", "O", "O", "O", "Zr", "Zr", "Zr", "Si", "Si", "Si", "O", "O", "O", "O", "O", "O", "Zr", "Zr", "Zr", "Si", "Si", "Si", "O", "O", "O", "O", "O", "O", "O", "O", "O", "O", "O", "O", "O", "O", "O", "O", "O", "O", "Zr", "Zr", "Zr", "Si", "Si", "Si", "O", "O", "O", "O", "O", "O", "Zr", "Zr", "Zr", "Si", "Si", "Si", "O", "O", "O", "O", "O", "O", "O", "O", "O", "O", "O", "O", "Zn", "Zn", "Zn", "Zn", "Zn", "Zn", "Zn", "Zn", "Zn", "Zn", "Cu", "Cu", "Cu", "Cu", "Cu", "Cu", "Cu", "Cu", "Cu", "Cu", "Zn", "Zn", "Zn", "Zn", "Zn", "Zn", "Zn", "Zn", "Zn", "Zn", "Cu", "Cu", "Cu", "Cu", "Cu", "Cu", "Cu", "Cu", "Cu", "Cu", "Zn", "Zn", "Zn", "Zn", "Zn", "Zn", "Zn", "Zn", "Zn", "Zn", "Cu", "Cu", "Cu", "Cu", "Cu", "Cu", "Cu", "Cu", "Cu", "Cu", "Zn", "Zn", "Zn", "Zn", "Zn", "Zn", "Zn", "Zn", "Zn", "Zn", "Cu", "Cu", "Cu", "Cu", "Cu", "Cu", "Cu", "Cu", "Cu", "Cu"], "positions_angstrom": [[2.499, 1.65, 5.501], [2.499, 8.258, 5.501], [2.499, 14.865, 5.501], [3.483, 4.954, 5.5], [3.483, 11.562, 5.5], [3.483, 18.169, 5.5], [5.163, 4.954, 6.722], [5.163, 11.561, 6.722], [5.163, 18.168, 6.722], [3.704, 1.65, 6.563], [3.704, 8.258, 6.563], [3.704, 14.865, 6.563], [4.842, 2.841, 6.546], [4.842, 9.449, 6.546], [4.842, 16.056, 6.546], [4.843, 0.46, 6.547], [4.843, 7.068, 6.547], [4.843, 13.675, 6.547], [0.819, 1.65, 6.723], [0.819, 8.258, 6.723], [0.819, 14.865, 6.723], [2.278, 4.953, 6.563], [2.278, 11.56, 6.563], [2.278, 18.168, 6.563], [1.141, 6.144, 6.547], [1.141, 12.751, 6.547], [1.141, 19.358, 6.547], [1.14, 3.763, 6.546], [1.14, 10.371, 6.546], [1.14, 16.978, 6.546], [2.723, 1.651, 7.91], [2.723, 8.258, 7.91], [2.723, 14.866, 7.91], [3.261, 4.954, 7.909], [3.261, 11.562, 7.909], [3.261, 18.169, 7.909], [5.646, 4.955, 8.768], [5.646, 11.562, 8.768], [5.646, 18.17, 8.768], [0.336, 1.653, 8.768], [0.336, 8.26, 8.768], [0.336, 14.867, 8.768], [2.243, 1.652, 9.986], [2.243, 8.259, 9.986], [2.243, 14.866, 9.986], [0.748, 4.956, 9.986], [0.748, 11.563, 9.986], [0.748, 18.17, 9.986], [1.818, 6.174, 9.986], [1.818, 12.781, 9.986], [1.818, 19.389, 9.986], [1.818, 3.737, 9.986], [1.818, 10.345, 9.986], [1.818, 16.952, 9.986], [3.739, 4.956, 9.986], [3.739, 11.563, 9.986], [3.739, 18.17, 9.986], [5.235, 1.652, 9.986], [5.235, 8.259, 9.986], [5.235, 14.867, 9.986], [4.164, 2.87, 9.986], [4.164, 9.478, 9.986], [4.164, 16.085, 9.986], [4.164, 0.434, 9.986], [4.164, 7.041, 9.986], [4.164, 13.648, 9.986], [5.666, 4.964, 11.23], [5.671, 11.564, 11.229], [5.666, 18.164, 11.23], [0.309, 1.652, 11.232], [0.316, 8.261, 11.23], [0.317, 14.866, 11.23], [2.671, 1.65, 12.082], [2.672, 8.243, 12.105], [2.673, 14.879, 12.105], [3.301, 4.946, 12.096], [3.315, 11.564, 12.091], [3.301, 18.184, 12.096], [5.204, 4.96, 13.276], [5.246, 11.561, 13.275], [5.204, 18.163, 13.276], [3.727, 1.651, 13.319], [3.729, 8.277, 13.347], [3.73, 14.847, 13.347], [4.811, 2.866, 13.338], [4.842, 9.471, 13.318], [4.811, 16.067, 13.356], [4.814, 0.439, 13.339], [4.813, 7.059, 13.358], [4.845, 13.655, 13.32], [0.756, 1.652, 13.27], [0.76, 8.268, 13.274], [0.762, 14.857, 13.274], [2.233, 4.961, 13.326], [2.285, 11.562, 13.354], [2.233, 18.163, 13.326], [1.149, 6.176, 13.327], [1.177, 12.764, 13.351], [1.143, 19.372, 13.335], [1.141, 3.753, 13.332], [1.175, 10.36, 13.348], [1.149, 16.948, 13.324], [2.611, 1.652, 14.485], [2.633, 8.377, 14.539], [2.634, 14.748, 14.539], [3.32, 5.01, 14.52], [3.422, 11.562, 14.512], [3.32, 18.116, 14.521], [5.854, 21.472, 16.366], [5.906, 17.544, 16.339], [5.851, 13.519, 16.324], [5.849, 9.605, 16.32], [5.908, 25.4, 16.34], [8.87, 21.47, 16.452], [8.846, 17.516, 16.42], [8.813, 13.648, 16.351], [8.816, 9.475, 16.348], [8.847, 25.428, 16.42], [7.237, 23.431, 16.67], [7.236, 19.509, 16.673], [7.17, 15.538, 16.633], [7.259, 11.559, 16.637], [7.17, 7.584, 16.632], [4.505, 23.461, 16.656], [4.506, 19.482, 16.652], [4.537, 15.55, 16.683], [4.365, 11.562, 16.472], [4.538, 7.571, 16.682], [5.859, 23.456, 18.686], [5.857, 19.49, 18.686], [5.869, 15.508, 18.701], [5.802, 11.562, 18.598], [5.869, 7.616, 18.701], [8.858, 23.468, 18.55], [8.859, 19.478, 18.55], [8.842, 15.523, 18.539], [8.858, 11.562, 18.547], [8.842, 7.601, 18.538], [7.351, 21.471, 18.512], [7.346, 17.5, 18.491], [7.35, 13.527, 18.475], [7.35, 9.595, 18.473], [7.346, 25.445, 18.492], [4.371, 21.473, 18.489], [4.39, 17.494, 18.476], [4.346, 13.545, 18.424], [4.346, 9.577, 18.424], [4.39, 25.451, 18.477], [5.857, 21.478, 20.6], [5.857, 17.514, 20.6], [5.857, 13.55, 20.6], [5.857, 9.585, 20.6], [5.857, 25.443, 20.6], [8.848, 21.478, 20.6], [8.848, 17.514, 20.6], [8.848, 13.55, 20.6], [8.848, 9.585, 20.6], [8.848, 25.443, 20.6], [7.353, 23.46, 20.6], [7.353, 19.496, 20.6], [7.353, 15.532, 20.6], [7.353, 11.567, 20.6], [7.353, 7.603, 20.6], [4.362, 23.46, 20.6], [4.362, 19.496, 20.6], [4.362, 15.532, 20.6], [4.362, 11.567, 20.6], [4.362, 7.603, 20.6], [5.857, 23.46, 22.655], [5.857, 19.496, 22.655], [5.857, 15.532, 22.655], [5.857, 11.567, 22.655], [5.857, 7.603, 22.655], [8.848, 23.46, 22.655], [8.848, 19.496, 22.655], [8.848, 15.532, 22.655], [8.848, 11.567, 22.655], [8.848, 7.603, 22.655], [7.353, 21.478, 22.655], [7.353, 17.514, 22.655], [7.353, 13.55, 22.655], [7.353, 9.585, 22.655], [7.353, 25.443, 22.655], [4.362, 21.478, 22.655], [4.362, 17.514, 22.655], [4.362, 13.55, 22.655], [4.362, 9.585, 22.655], [4.362, 25.443, 22.655]]}, "structure_relaxed_by_DFT": {"cell_angstrom": [[5.982, 0.0, 0.0], [0.0, 19.822, 0.0], [0.0, 0.0, 28.155]], "elements": ["O", "O", "O", "O", "O", "O", "Zr", "Zr", "Zr", "Si", "Si", "Si", "O", "O", "O", "O", "O", "O", "Zr", "Zr", "Zr", "Si", "Si", "Si", "O", "O", "O", "O", "O", "O", "O", "O", "O", "O", "O", "O", "O", "O", "O", "O", "O", "O", "Zr", "Zr", "Zr", "Si", "Si", "Si", "O", "O", "O", "O", "O", "O", "Zr", "Zr", "Zr", "Si", "Si", "Si", "O", "O", "O", "O", "O", "O", "O", "O", "O", "O", "O", "O", "O", "O", "O", "O", "O", "O", "Zr", "Zr", "Zr", "Si", "Si", "Si", "O", "O", "O", "O", "O", "O", "Zr", "Zr", "Zr", "Si", "Si", "Si", "O", "O", "O", "O", "O", "O", "O", "O", "O", "O", "O", "O", "Zn", "Zn", "Zn", "Zn", "Zn", "Zn", "Zn", "Zn", "Zn", "Zn", "Cu", "Cu", "Cu", "Cu", "Cu", "Cu", "Cu", "Cu", "Cu", "Cu", "Zn", "Zn", "Zn", "Zn", "Zn", "Zn", "Zn", "Zn", "Zn", "Zn", "Cu", "Cu", "Cu", "Cu", "Cu", "Cu", "Cu", "Cu", "Cu", "Cu", "Zn", "Zn", "Zn", "Zn", "Zn", "Zn", "Zn", "Zn", "Zn", "Zn", "Cu", "Cu", "Cu", "Cu", "Cu", "Cu", "Cu", "Cu", "Cu", "Cu", "Zn", "Zn", "Zn", "Zn", "Zn", "Zn", "Zn", "Zn", "Zn", "Zn", "Cu", "Cu", "Cu", "Cu", "Cu", "Cu", "Cu", "Cu", "Cu", "Cu"], "positions_angstrom": [[2.499, 1.65, 5.501], [2.499, 8.258, 5.501], [2.499, 14.865, 5.501], [3.483, 4.954, 5.5], [3.483, 11.562, 5.5], [3.483, 18.169, 5.5], [5.163, 4.954, 6.722], [5.163, 11.561, 6.722], [5.163, 18.168, 6.722], [3.704, 1.65, 6.563], [3.704, 8.258, 6.563], [3.704, 14.865, 6.563], [4.842, 2.841, 6.546], [4.842, 9.449, 6.546], [4.842, 16.056, 6.546], [4.843, 0.46, 6.547], [4.843, 7.068, 6.547], [4.843, 13.675, 6.547], [0.819, 1.65, 6.723], [0.819, 8.258, 6.723], [0.819, 14.865, 6.723], [2.278, 4.953, 6.563], [2.278, 11.56, 6.563], [2.278, 18.168, 6.563], [1.141, 6.144, 6.547], [1.141, 12.751, 6.547], [1.141, 19.358, 6.547], [1.14, 3.763, 6.546], [1.14, 10.371, 6.546], [1.14, 16.978, 6.546], [2.723, 1.651, 7.91], [2.723, 8.258, 7.91], [2.723, 14.866, 7.91], [3.261, 4.954, 7.909], [3.261, 11.562, 7.909], [3.261, 18.169, 7.909], [5.646, 4.955, 8.768], [5.646, 11.562, 8.768], [5.646, 18.17, 8.768], [0.336, 1.653, 8.768], [0.336, 8.26, 8.768], [0.336, 14.867, 8.768], [2.243, 1.652, 9.986], [2.243, 8.259, 9.986], [2.243, 14.866, 9.986], [0.748, 4.956, 9.986], [0.748, 11.563, 9.986], [0.748, 18.17, 9.986], [1.818, 6.174, 9.986], [1.818, 12.781, 9.986], [1.818, 19.389, 9.986], [1.818, 3.737, 9.986], [1.818, 10.345, 9.986], [1.818, 16.952, 9.986], [3.739, 4.956, 9.986], [3.739, 11.563, 9.986], [3.739, 18.17, 9.986], [5.235, 1.652, 9.986], [5.235, 8.259, 9.986], [5.235, 14.867, 9.986], [4.164, 2.87, 9.986], [4.164, 9.478, 9.986], [4.164, 16.085, 9.986], [4.164, 0.434, 9.986], [4.164, 7.041, 9.986], [4.164, 13.648, 9.986], [5.654, 4.962, 11.206], [5.657, 11.563, 11.203], [5.654, 18.164, 11.206], [0.323, 1.652, 11.208], [0.33, 8.261, 11.205], [0.33, 14.865, 11.205], [2.673, 1.652, 12.054], [2.676, 8.249, 12.072], [2.676, 14.878, 12.072], [3.303, 4.946, 12.067], [3.315, 11.563, 12.055], [3.303, 18.181, 12.067], [5.202, 4.965, 13.286], [5.242, 11.563, 13.269], [5.202, 18.162, 13.286], [3.732, 1.652, 13.292], [3.734, 8.281, 13.314], [3.734, 14.845, 13.314], [4.814, 2.868, 13.297], [4.848, 9.473, 13.277], [4.813, 16.066, 13.311], [4.814, 0.436, 13.297], [4.813, 7.06, 13.311], [4.849, 13.653, 13.277], [0.761, 1.652, 13.283], [0.77, 8.27, 13.285], [0.769, 14.856, 13.285], [2.234, 4.966, 13.3], [2.281, 11.563, 13.315], [2.234, 18.161, 13.3], [1.151, 6.182, 13.284], [1.178, 12.766, 13.294], [1.147, 19.373, 13.298], [1.147, 3.753, 13.298], [1.178, 10.36, 13.294], [1.151, 16.944, 13.284], [2.613, 1.652, 14.459], [2.632, 8.379, 14.503], [2.633, 14.747, 14.503], [3.327, 5.016, 14.493], [3.427, 11.564, 14.464], [3.327, 18.111, 14.493], [5.847, 21.474, 16.352], [5.895, 17.536, 16.327], [5.859, 13.511, 16.316], [5.859, 9.616, 16.316], [5.894, 25.413, 16.327], [8.859, 21.474, 16.438], [8.845, 17.516, 16.412], [8.812, 13.64, 16.362], [8.812, 9.487, 16.363], [8.845, 25.433, 16.412], [7.216, 23.439, 16.604], [7.216, 19.51, 16.604], [7.167, 15.537, 16.564], [7.269, 11.563, 16.592], [7.167, 7.59, 16.564], [4.501, 23.456, 16.602], [4.502, 19.493, 16.602], [4.537, 15.542, 16.621], [4.356, 11.563, 16.421], [4.537, 7.585, 16.621], [5.853, 23.459, 18.625], [5.853, 19.491, 18.625], [5.871, 15.514, 18.636], [5.792, 11.564, 18.539], [5.871, 7.614, 18.636], [8.849, 23.469, 18.463], [8.849, 19.48, 18.463], [8.829, 15.526, 18.454], [8.866, 11.564, 18.477], [8.829, 7.601, 18.454], [7.341, 21.475, 18.456], [7.336, 17.505, 18.448], [7.339, 13.521, 18.438], [7.339, 9.606, 18.438], [7.336, 25.445, 18.448], [4.371, 21.475, 18.45], [4.387, 17.494, 18.429], [4.354, 13.556, 18.388], [4.355, 9.572, 18.389], [4.387, 25.455, 18.429], [5.852, 21.475, 20.528], [5.852, 17.511, 20.528], [5.852, 13.546, 20.528], [5.852, 9.582, 20.528], [5.852, 25.44, 20.528], [8.844, 21.475, 20.528], [8.844, 17.511, 20.528], [8.844, 13.546, 20.528], [8.844, 9.582, 20.528], [8.844, 25.44, 20.528], [7.348, 23.457, 20.528], [7.348, 19.493, 20.528], [7.348, 15.528, 20.528], [7.348, 11.564, 20.528], [7.348, 7.6, 20.528], [4.357, 23.457, 20.528], [4.357, 19.493, 20.528], [4.357, 15.528, 20.528], [4.357, 11.564, 20.528], [4.357, 7.6, 20.528], [5.852, 23.457, 22.583], [5.852, 19.493, 22.583], [5.852, 15.528, 22.583], [5.852, 11.564, 22.583], [5.852, 7.6, 22.583], [8.844, 23.457, 22.583], [8.844, 19.493, 22.583], [8.844, 15.528, 22.583], [8.844, 11.564, 22.583], [8.844, 7.6, 22.583], [7.348, 21.475, 22.583], [7.348, 17.511, 22.583], [7.348, 13.546, 22.583], [7.348, 9.582, 22.583], [7.348, 25.44, 22.583], [4.357, 21.475, 22.583], [4.357, 17.511, 22.583], [4.357, 13.546, 22.583], [4.357, 9.582, 22.583], [4.357, 25.44, 22.583]]}, "run_times": ["search of a film's placings with PET-MAD (188 atoms): 138 s on 16 vCPUs (AMD EPYC).", "r²SCAN+rVV10 relaxation of a slab, 5 runs (80 to 188 atoms): 86 to 651 s each on 16 vCPUs (AMD EPYC, Intel Xeon).", "r²SCAN+rVV10 levels of a slab (188 atoms): 263 s on 16 vCPUs (AMD EPYC)."]}